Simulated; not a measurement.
{"formula": "Rb2Re3Se6", "space_group": "C2/c", "property": "electric field gradients and quadrupole couplings", "method": {"name": "r²SCAN+rVV10", "program": "dft", "known_error": "In our tests on 74 crystals, 83 quadrupole couplings of various elements lay typically 10% from the measured ones, and within 25% four times in five, though small ones can be far off."}, "notes": ["The gradients are for atoms at rest. Vzz is the tensor's principal value of largest size. A coupling is the size of eQVzz/h, for the isotope's tabulated quadrupole moment Q (Stone, IAEA, INDC(NDS)-0833, 2021). A site's number counts its element's sites in the structure's order. The gradients are calculated with harder PAW data than usual, which can change the gradients at elements other than Re by about a tenth.", "Spin–orbit coupling is left out, which can move the gradients at and beside Re. In our tests it moved some heavy elements' by next to nothing, and Bi's in Bi₂Se₃ by over half.", "The remaining notes are on the crystal's structure and ground state.", "The gap in r²SCAN+rVV10 is typically 20 to 30% too narrow, by our tests."], "caution": "Some of these results are doubtful; see the notes after them.", "structure": {"cell": {"a": 17.619, "b": 10.094, "c": 12.435, "beta": 91.3}, "sites": [["Rb", "4e", 0, 0.1258, 0.25], ["Rb", "4e", 0, 0.7241, 0.25], ["Rb", "8f", 0.1096, 0.2456, 0.0187], ["Re", "8f", 0.1604, 0.3433, 0.4765], ["Re", "8f", 0.2096, 0.1737, 0.6228], ["Re", "8f", 0.2114, 0.111, 0.4163], ["Se", "8f", 0.0339, 0.4634, 0.4207], ["Se", "8f", 0.0866, 0.1299, 0.5168], ["Se", "8f", 0.1502, 0.0774, 0.7978], ["Se", "8f", 0.163, 0.4035, 0.6727], ["Se", "8f", 0.1672, 0.2826, 0.2799], ["Se", "8f", 0.24, 0.4539, 0.9376]], "relaxed_in": "r²SCAN+rVV10", "starting_structure": "a calculated one from the Materials Project"}, "values": {"sites": {"Rb1": {"Vzz_1e21_V_per_m2": 7.42, "asymmetry": 0.79, "isotope": "87Rb", "quadrupole_coupling_size_MHz": 23.9, "highest_NQR_line_MHz": 13.2}, "Rb2": {"Vzz_1e21_V_per_m2": 4.02, "asymmetry": 0.25, "isotope": "87Rb", "quadrupole_coupling_size_MHz": 13.0, "highest_NQR_line_MHz": 6.56}, "Rb3": {"Vzz_1e21_V_per_m2": -4.5, "asymmetry": 0.45, "isotope": "87Rb", "quadrupole_coupling_size_MHz": 14.5, "highest_NQR_line_MHz": 7.51}, "Re1": {"Vzz_1e21_V_per_m2": 8.98, "asymmetry": 0.59, "Vzz_axis": "towards a neighbouring Se", "isotope": "187Re", "quadrupole_coupling_size_MHz": 421, "highest_NQR_line_MHz": 119}, "Re2": {"Vzz_1e21_V_per_m2": -8.69, "asymmetry": 0.71, "Vzz_axis": "towards a neighbouring Se", "isotope": "187Re", "quadrupole_coupling_size_MHz": 408, "highest_NQR_line_MHz": 113}, "Re3": {"Vzz_1e21_V_per_m2": -9.91, "asymmetry": 0.49, "Vzz_axis": "towards a neighbouring Se", "isotope": "187Re", "quadrupole_coupling_size_MHz": 465, "highest_NQR_line_MHz": 134}, "Se1": {"Vzz_1e21_V_per_m2": 52.1, "asymmetry": 0.67}, "Se2": {"Vzz_1e21_V_per_m2": 8.52, "asymmetry": 0.23}, "Se3": {"Vzz_1e21_V_per_m2": -25.8, "asymmetry": 0.96}, "Se4": {"Vzz_1e21_V_per_m2": 4.78, "asymmetry": 0.9}, "Se5": {"Vzz_1e21_V_per_m2": -6.13, "asymmetry": 0.61}, "Se6": {"Vzz_1e21_V_per_m2": 6.47, "asymmetry": 0.13}}}, "ground_state": {"method": "r²SCAN+rVV10", "program": "dft", "energy_above_hull_meV_per_atom": 0, "magnetic_order": "none"}, "notes_on_the_results": {"notes": ["By Löwdin's projections, Re1's d orbitals hold 5.88 electrons, and dxy + dx²−y² − (dxz + dyz)/2 − dz² is +0.02, with z along the axis of Vzz; Re2's d orbitals hold 5.86 electrons, and dxy + dx²−y² − (dxz + dyz)/2 − dz² is 0.00, with z along the axis of Vzz; Re3's d orbitals hold 5.86 electrons, and dxy + dx²−y² − (dxz + dyz)/2 − dz² is 0.00, with z along the axis of Vzz. These counts move charge from anions to cations, so they compare only between sites with like neighbours, and to about 0.03 electron. A positive imbalance makes Vzz more positive, but uneven p orbitals, which aren't counted, often outweigh it.", "Where the asymmetry is near 1, Vzz's sign and axis say little."]}, "run_times": {"this_property": ["r²SCAN+rVV10 single point with electric field gradients (44 atoms, 36 k-points, 800 eV cutoff): 9.4 min on 16 vCPUs (Intel Xeon).", "r²SCAN+rVV10 single point (44 atoms, 36 k-points): 1.7 min on 16 vCPUs (Intel Xeon).", "Together these used 2.9 vCPU-hours."]}}